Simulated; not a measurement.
{"formula": "Cs3Fe2S4", "space_group": "Pnma", "property": "magnetic ordering temperature, exchange couplings and magnons", "method": {"name": "r²SCAN linear response, with a classical Monte Carlo", "program": "The DFT code and UppASD 6.0.2"}, "notes": ["The spins are turned slightly, with all the electrons free to relax, and the energy is mapped on E = −Σ J e·e over pairs of unit vectors, so a positive J favours parallel spins.", "The magnons are from linear spin-wave theory without anisotropy.", "The Curie–Weiss temperature is much rougher than an ordering temperature, and can have the wrong sign where couplings compete.", "A coupling's neighbours are the number of such pairs that an atom of its first site has, on average.", "With the same couplings, quantum spins S would have mean-field and Curie–Weiss temperatures (S + 1)/S times as large as these classical ones.", "An element's sites are numbered as they come in the structure.", "The remaining notes are on the crystal's structure and ground state.", "Without a U, the gap in r²SCAN+rVV10 of a compound with moments on an open d shell can be several times too narrow.", "r²SCAN+rVV10 can choose the wrong magnetic order, or give one to a crystal that really has none."], "caution": "Some of these results are doubtful; see the notes after them.", "structure": {"cell": {"a": 7.499, "b": 10.987, "c": 12.93}, "sites": [["Cs", "4c", 0.0113, 0.25, 0.0561], ["Cs", "8d", 0.1045, 0.0294, 0.7868], ["Fe", "8d", 0.0097, 0.6285, 0.5074], ["S", "4c", 0.0431, 0.25, 0.3498], ["S", "4c", 0.3981, 0.25, 0.8719], ["S", "8d", 0.2299, 0.0133, 0.5363]], "relaxed_in": "r²SCAN+rVV10", "starting_structure": "a calculated one from the Materials Project"}, "values": {"neel_temperature_K": null, "mean_field_temperature_K": 903, "curie_weiss_temperature_K": -364, "model_keeps_the_order": true, "magnon_bandwidth_meV": 117, "fastest_magnon_speed_km_per_s": 32, "slowest_magnon_speed_km_per_s": 2.2, "mean_spins_with_what_they_induce_μB": {"Fe": 4.24}, "chief_couplings": [{"pair": "Fe–Fe", "distance_Å": 2.67, "neighbours": 1, "spins": "parallel", "J_meV": 71.6}, {"pair": "Fe–Fe", "distance_Å": 2.83, "neighbours": 1, "spins": "opposed", "J_meV": -169.5}, {"pair": "Fe–Fe", "distance_Å": 5.5, "neighbours": 2, "spins": "opposed", "J_meV": 4.3}, {"pair": "Fe–Fe", "distance_Å": 7.31, "neighbours": 2, "spins": "opposed", "J_meV": -0.5}]}, "ground_state": {"method": "r²SCAN+rVV10", "program": "dft", "energy_above_hull_meV_per_atom": 0, "magnetic_order": "antiferromagnetic"}, "notes_on_the_results": {"notes": ["In this calculation it is an insulator. The moments on S1 (0.34 μB) and S2 (0.33 μB) count as induced, and not as spins. Induced moments are by Hirshfeld's partitioning.", "All of one atom's couplings add up to: Fe +234 meV. In such a sum each counts as positive where it favours this order. The model fades them out between 7 and 14 Å, and each sum is of the faded ones, though the chief couplings are given whole. In the model, parallel spins lie 164 meV per spin above this order, with the structure held.", "In the model this order is stable against every small turn, so no spiral, canting or other order lies lower.", "In a classical Monte Carlo (UppASD) it orders at 68 K, against 903 K in mean field. Its couplings of over a twentieth of the strongest join the spins only into chains. The Monte Carlo's figure then rests on what little holds the order together, and on the shape of the sample that was simulated, so it isn't given as a value. Whether and where the real crystal orders would also depend on quantum fluctuations and on the anisotropy, which is left out.", "The response is on a k-mesh of 24 points, with a smearing of 0.05 eV.", "For Cr, Mn, Fe and Ni, r²SCAN's couplings are usually too strong (judging by Alaei et al., arXiv:2504.15764). Classical spins order too low, which partly hides that in the temperature."]}, "run_times": {"this_property": ["r²SCAN single point (36 atoms, 16 k-points, spin-polarised, light settings): 21 s on 16 vCPUs (AMD EPYC).", "r²SCAN single point with exchange couplings (36 atoms, 24 k-points, spin-polarised): 14 min on 16 vCPUs (Intel Xeon).", "UppASD, classical Heisenberg Monte Carlo temperature scan with the model's ground state and spin waves (8 spins and 352 couplings per cell, supercells of some thousands of spins): 3.6 min on 2 vCPUs (AMD EPYC).", "Together these used 4.0 vCPU-hours."]}}